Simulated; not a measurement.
{"material": "amorphous SiO₂/largely crystalline HfO₂ with an oxide layer of 50% Li and 50% Nb", "family": "dipole layers between amorphous silica and largely crystalline hafnia", "design": {"dopant": "Li", "codopant": "Nb", "share": 50}, "added_cations_1e14_per_cm2": {"Li": 3.63, "Nb": 3.63}, "method": "Learned potentials made this structure. NEP89 quenched the two films, and PET-MAD relaxed them, and then, with every mass set to 25 u, melted the middle of the stack at 5000 K, held it at 3200 K for 4.5 ps, cooled it to 1400 K in 9 ps and then to 100 K, and relaxed it. r²SCAN at 500 eV (PAW, Γ point, dipole correction) then relaxed it for up to 12 steps, towards 0.12 eV/Å. Atoms tagged 0 stayed where the potentials put them, and those tagged 2 moved as one body. The undoped stacks' and crystalline oxides' values were calculated beforehand in the DFT code, with the same PAW files. A threshold shift is the vacuum step of a blank, which is the same stack with a layer of HfO₂, less this stack's.", "check_against_measurements": "This method missed its check: for six elements, differences between mean shifts were 0.32 V off, where 0.25 was allowed and predicting no change gives 0.44. That supports a large change's direction, and not its size. The other quantities are unchecked. No measured shift was compared for Li. No measured shift was compared for Nb.", "limits": "There is no silicon channel, gate metal or fixed charge, and the layer was put at the interface by hand. The potentials have no explicit long-range electrostatics. PET-MAD's energies favour large dipoles more than r²SCAN's do, so it probably exaggerates differences between layers. The slab's free faces can set its gap. The melt's height is fixed by an assumed volume for each oxide, which the added thickness mostly repeats.", "note": "This is one small glass. Its step scatters from glass to glass by 0.6 to 1.2 V, depending on the layer, so only the mean of many is a prediction. A state's shares are as the DFT code divides it among the atoms, and another division would give other shares.", "zero_of_the_shifts": "The blank only adds HfO₂ to HfO₂, which should shift nothing, yet its vacuum step lies 0.26 ± 0.05 V from that of the stack with no layer, for an unknown cause. So the zero of these shifts is unsure by about that much, and those from the blank were mostly more negative than the measured ones.", "threshold_shift_of_all_cells_V": {"mean": -0.575, "standard_error": 0.079, "cells": 125, "mean_from_the_stack_with_no_layer": -0.315}, "r2SCAN": {"vacuum_step_hafnia_less_silica_eV": -1.526, "slab_gap_eV": 3.382, "highest_filled_state_shares": {"O": 0.94, "Si": 0.0, "Hf": 0.05, "Nb": 0.0, "Li": 0.01}, "lowest_empty_state_shares": {"O": 0.33, "Si": 0.0, "Hf": 0.07, "Nb": 0.6, "Li": 0.01}, "threshold_shift_V": -0.119, "largest_force_left_eV_per_angstrom": 0.119, "dopants": {"Li": {"effective_coordination_number": 3.25, "oxygen_bond_angstrom": 1.971, "share_of_its_oxygens_on_Si": 0.08, "share_of_its_oxygens_on_Hf": 1.0}, "Nb": {"effective_coordination_number": 4.5, "oxygen_bond_angstrom": 1.916, "share_of_its_oxygens_on_Si": 0.05, "share_of_its_oxygens_on_Hf": 0.95}}, "Si_O_Si_bridges": 46, "oxygens_on_one_Si": 4, "O_O_bonds": 0}, "structure_from_the_learned_potentials": {"cell_angstrom": [10.5, 10.5, 28.0], "elements": "O Si Si O O Si Si O O Si O O Si O O O O O Si O O O O O O O O O Si O O Si O O O Si Si O O O Si O O O Si O O Si O O Si Si Si O Si O O O O Si O O Si Si Si O Si Si O O O O O O Hf O Hf Hf O O O O Hf Hf O Hf O O O O O O Hf Hf O O Hf Hf O O Hf O O Hf Hf O O O O Hf Hf O O Hf O O Hf O O O O O Hf O O Hf O Hf O Hf O O O O Hf O O O Hf O O O O Hf O O Nb Nb O O O O O O Li O O Li Li O Li Nb Nb O", "tags": "01110100000101101000111101010101000000001111011110100011100101011101100111221122212122111222121122112212222111121121112212121211122222121122112111111111111111111111", "positions_angstrom": [[0.079, 10.281, 7.358], [7.539, 3.007, 11.442], [7.065, 5.707, 10.499], [1.127, 3.57, 9.503], [1.404, 2.57, 7.154], [6.699, 3.301, 8.787], [5.028, 10.358, 6.722], [2.867, 2.865, 5.044], [10.083, 4.404, 7.378], [9.795, 4.608, 5.766], [2.537, 8.238, 8.127], [7.788, 2.647, 9.857], [1.362, 2.436, 5.533], [9.203, 9.094, 11.328], [4.624, 0.441, 10.677], [9.0, 10.304, 5.199], [7.966, 7.018, 10.24], [5.268, 10.115, 8.302], [1.043, 3.939, 7.954], [8.203, 4.44, 5.415], [8.643, 9.115, 8.77], [5.686, 6.212, 11.172], [0.687, 2.64, 11.851], [0.822, 9.085, 9.754], [4.459, 1.349, 6.419], [0.857, 10.456, 12.022], [0.972, 0.906, 5.142], [4.622, 8.246, 9.852], [0.024, 10.211, 5.721], [1.934, 4.832, 11.662], [4.045, 9.175, 6.19], [4.758, 2.067, 10.694], [6.815, 3.069, 7.198], [0.403, 8.743, 5.2], [2.076, 5.134, 7.559], [9.358, 0.05, 8.41], [3.682, 5.298, 7.781], [0.218, 3.483, 5.006], [10.279, 6.094, 5.317], [7.656, 1.917, 5.08], [4.363, 6.773, 10.439], [0.89, 7.069, 12.621], [7.71, 4.63, 11.533], [3.265, 2.692, 10.866], [0.621, 7.326, 5.94], [3.947, 5.617, 9.354], [5.985, 2.507, 11.761], [5.292, 9.704, 9.849], [6.75, 9.46, 10.511], [2.228, 7.192, 5.729], [10.481, 9.971, 10.805], [4.264, 2.882, 5.89], [7.805, 0.562, 5.944], [8.265, 0.832, 7.489], [10.163, 2.828, 13.09], [5.298, 2.628, 9.268], [6.775, 4.908, 9.1], [6.435, 10.212, 5.94], [4.238, 3.925, 7.148], [1.709, 6.409, 11.424], [4.31, 6.599, 7.028], [1.13, 6.6, 9.901], [3.308, 7.849, 6.738], [1.805, 3.405, 10.957], [1.127, 7.82, 8.812], [9.879, 0.667, 9.816], [7.058, 3.302, 5.628], [8.108, 8.63, 10.224], [3.209, 7.016, 11.516], [5.545, 3.432, 5.011], [0.199, 7.421, 7.524], [8.595, 2.441, 12.582], [9.469, 7.201, 19.258], [9.654, 0.213, 19.449], [4.137, 3.736, 21.468], [0.255, 3.739, 22.943], [10.477, 9.043, 18.868], [3.101, 7.031, 17.565], [5.552, 5.491, 20.985], [3.022, 5.486, 21.18], [2.697, 0.235, 22.991], [0.43, 9.79, 14.908], [6.8, 1.985, 22.569], [0.247, 5.66, 18.819], [8.274, 5.486, 21.181], [6.801, 8.985, 22.569], [4.582, 5.359, 17.318], [9.902, 5.072, 16.961], [4.314, 7.113, 19.359], [7.946, 7.234, 22.992], [5.506, 3.739, 22.94], [5.55, 1.989, 20.983], [2.937, 0.432, 17.662], [1.552, 8.984, 22.57], [5.443, 0.945, 14.887], [9.736, 3.888, 19.25], [1.551, 5.485, 22.571], [4.138, 7.236, 21.47], [6.636, 7.53, 18.618], [5.55, 3.562, 14.933], [1.551, 1.985, 22.569], [0.255, 0.239, 22.942], [2.841, 3.538, 15.783], [9.388, 3.736, 21.469], [9.387, 7.238, 21.469], [0.255, 7.24, 22.945], [0.3, 1.99, 20.985], [7.63, 5.913, 14.472], [1.994, 2.139, 18.232], [1.24, 7.931, 14.378], [5.888, 5.454, 18.891], [3.024, 8.985, 21.181], [10.048, 7.029, 15.127], [5.988, 5.522, 15.604], [7.947, 0.235, 22.991], [4.48, 1.97, 17.286], [1.786, 0.44, 13.69], [4.49, 3.715, 19.345], [2.696, 7.233, 22.993], [3.023, 1.988, 21.18], [4.068, 8.993, 17.548], [8.273, 8.987, 21.18], [7.102, 1.993, 15.209], [2.697, 3.735, 22.994], [4.196, 0.325, 19.355], [9.387, 0.237, 21.467], [6.598, 10.424, 18.718], [8.514, 3.546, 17.629], [7.237, 5.373, 17.26], [4.136, 0.237, 21.468], [5.505, 0.24, 22.941], [0.302, 5.49, 20.986], [8.273, 1.987, 21.179], [5.504, 7.239, 22.944], [5.833, 1.886, 18.838], [0.302, 8.989, 20.985], [3.218, 1.866, 13.352], [9.179, 9.16, 17.214], [6.802, 5.485, 22.57], [5.552, 8.989, 20.986], [1.151, 10.086, 17.6], [2.082, 5.205, 18.184], [7.947, 3.735, 22.993], [3.195, 3.63, 17.758], [8.336, 0.423, 15.099], [10.163, 4.377, 13.639], [9.768, 0.118, 16.214], [9.289, 5.366, 15.015], [0.249, 1.877, 14.264], [5.142, 7.151, 15.388], [1.437, 7.527, 18.584], [6.987, 3.636, 19.072], [2.705, 0.855, 15.665], [2.334, 7.136, 15.771], [0.991, 2.603, 15.945], [8.378, 3.564, 15.511], [2.723, 9.203, 13.822], [4.28, 8.592, 14.738], [8.236, 7.451, 17.695], [9.891, 1.841, 17.042], [0.245, 1.804, 19.069], [5.498, 8.967, 18.912], [4.025, 2.219, 14.953], [7.122, 2.024, 17.167]]}, "structure_after_r2SCAN": {"cell_angstrom": [10.5, 10.5, 28.0], "elements": "O Si Si O O Si Si O O Si O O Si O O O O O Si O O O O O O O O O Si O O Si O O O Si Si O O O Si O O O Si O O Si O O Si Si Si O Si O O O O Si O O Si Si Si O Si Si O O O O O O Hf O Hf Hf O O O O Hf Hf O Hf O O O O O O Hf Hf O O Hf Hf O O Hf O O Hf Hf O O O O Hf Hf O O Hf O O Hf O O O O O Hf O O Hf O Hf O Hf O O O O Hf O O O Hf O O O O Hf O O Nb Nb O O O O O O Li O O Li Li O Li Nb Nb O", "tags": "01110100000101101000111101010101000000001111011110100011100101011101100111221122212122111222121122112212222111121121112212121211122222121122112111111111111111111111", "positions_angstrom": [[0.079, 10.281, 7.358], [7.412, 2.965, 11.413], [7.006, 5.68, 10.48], [1.078, 3.55, 9.5], [1.404, 2.57, 7.154], [6.598, 3.273, 8.776], [5.028, 10.358, 6.722], [2.867, 2.865, 5.044], [10.083, 4.404, 7.378], [9.795, 4.608, 5.766], [2.537, 8.238, 8.127], [7.669, 2.597, 9.836], [1.362, 2.436, 5.533], [9.147, 9.036, 11.294], [4.572, 0.402, 10.674], [9.0, 10.304, 5.199], [7.926, 6.968, 10.168], [5.268, 10.115, 8.302], [1.043, 3.939, 7.954], [8.203, 4.44, 5.415], [8.623, 9.111, 8.748], [5.652, 6.231, 11.166], [0.525, 2.615, 11.839], [0.782, 9.056, 9.733], [4.459, 1.349, 6.419], [0.777, 10.407, 11.988], [0.972, 0.906, 5.142], [4.507, 8.249, 9.889], [0.024, 10.211, 5.721], [1.874, 4.754, 11.682], [4.045, 9.175, 6.19], [4.651, 2.03, 10.669], [6.815, 3.069, 7.198], [0.403, 8.743, 5.2], [2.076, 5.134, 7.559], [9.358, 0.05, 8.41], [3.682, 5.298, 7.781], [0.218, 3.483, 5.006], [10.279, 6.094, 5.317], [7.656, 1.917, 5.08], [4.302, 6.762, 10.463], [0.728, 6.94, 12.566], [7.624, 4.585, 11.514], [3.15, 2.602, 10.899], [0.621, 7.326, 5.94], [3.915, 5.615, 9.359], [5.85, 2.505, 11.739], [5.242, 9.675, 9.841], [6.699, 9.392, 10.48], [2.228, 7.192, 5.729], [10.416, 9.92, 10.775], [4.264, 2.882, 5.89], [7.805, 0.562, 5.944], [8.265, 0.832, 7.489], [9.967, 2.688, 13.062], [5.186, 2.599, 9.24], [6.671, 4.877, 9.096], [6.435, 10.212, 5.94], [4.238, 3.925, 7.148], [1.655, 6.327, 11.422], [4.31, 6.599, 7.028], [1.148, 6.568, 9.883], [3.308, 7.849, 6.738], [1.694, 3.334, 10.975], [1.131, 7.797, 8.807], [9.846, 0.651, 9.822], [7.058, 3.302, 5.628], [8.063, 8.584, 10.177], [3.156, 6.93, 11.571], [5.545, 3.432, 5.011], [0.199, 7.421, 7.524], [8.438, 2.312, 12.502], [8.967, 6.94, 19.279], [9.158, -0.054, 19.447], [3.635, 3.463, 21.478], [-0.247, 3.466, 22.952], [9.968, 8.776, 18.867], [2.623, 6.754, 17.596], [5.05, 5.218, 20.995], [2.521, 5.213, 21.19], [2.195, -0.038, 23.0], [0.044, 9.556, 14.886], [6.299, 1.712, 22.578], [-0.233, 5.414, 18.842], [7.772, 5.214, 21.19], [6.3, 8.712, 22.578], [4.115, 5.088, 17.325], [9.426, 4.886, 16.988], [3.808, 6.847, 19.374], [7.444, 6.962, 23.002], [5.004, 3.466, 22.95], [5.048, 1.716, 20.992], [2.455, 0.174, 17.676], [1.05, 8.711, 22.579], [5.044, 0.706, 14.996], [9.255, 3.62, 19.246], [1.049, 5.212, 22.58], [3.636, 6.963, 21.479], [6.139, 7.266, 18.682], [5.154, 3.327, 14.945], [1.049, 1.712, 22.578], [-0.246, -0.034, 22.951], [2.393, 3.289, 15.809], [8.887, 3.463, 21.478], [8.886, 6.965, 21.478], [-0.247, 6.968, 22.954], [-0.201, 1.717, 20.994], [7.234, 5.669, 14.521], [1.521, 1.871, 18.241], [0.89, 7.695, 14.388], [5.393, 5.186, 18.912], [2.522, 8.712, 21.19], [9.665, 6.804, 15.056], [5.579, 5.287, 15.633], [7.445, -0.038, 23.0], [4.029, 1.738, 17.32], [1.498, 0.218, 13.771], [4.004, 3.454, 19.369], [2.194, 6.96, 23.002], [2.521, 1.715, 21.189], [3.578, 8.72, 17.56], [7.771, 8.714, 21.19], [6.72, 1.728, 15.232], [2.195, 3.462, 23.003], [3.705, 0.051, 19.368], [8.885, -0.036, 21.477], [6.101, 10.163, 18.724], [8.035, 3.328, 17.639], [6.78, 5.137, 17.315], [3.635, -0.036, 21.477], [5.003, -0.033, 22.951], [-0.2, 5.218, 20.995], [7.772, 1.714, 21.188], [5.003, 6.966, 22.953], [5.366, 1.64, 18.853], [-0.2, 8.716, 20.994], [2.912, 1.66, 13.4], [8.718, 8.882, 17.195], [6.3, 5.212, 22.579], [5.05, 8.716, 20.995], [0.673, 9.822, 17.611], [1.598, 4.937, 18.221], [7.445, 3.462, 23.002], [2.711, 3.369, 17.789], [7.96, 0.19, 15.055], [9.886, 4.193, 13.707], [9.362, -0.164, 16.206], [8.907, 5.145, 15.032], [-0.03, 1.678, 14.22], [4.778, 6.93, 15.446], [0.929, 7.257, 18.564], [6.499, 3.384, 19.086], [2.305, 0.626, 15.715], [1.93, 6.844, 15.779], [0.556, 2.356, 15.96], [7.946, 3.342, 15.521], [2.388, 8.966, 13.909], [3.973, 8.364, 14.713], [7.732, 7.176, 17.702], [9.464, 1.563, 17.001], [-0.26, 1.55, 19.065], [5.004, 8.713, 18.916], [3.657, 2.028, 15.021], [6.691, 1.768, 17.191]]}, "run_times": ["melt and quench of 2 cells with the learned potential PET-MAD, 64 runs (164 atoms): 2,127 to 5,883 s each on 4 vCPUs (AMD EPYC, Intel Xeon).", "r²SCAN relaxation, 125 runs (164 atoms): 100 to 627 s each on 16 vCPUs (AMD EPYC, Intel Xeon).", "HSE06 single point, 4 runs (164 atoms): 667 to 823 s each on 16 vCPUs (AMD EPYC, Intel Xeon)."]}